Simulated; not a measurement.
{"material": "amorphous Ga₂O₃ on InAlAs₂", "family": "amorphous insulators on silicon, germanium and other cubic channels", "design": {"channel": "InAlAs2", "host": "Ga", "guest": null, "share": 0.2, "nitrogen": 0}, "what": "one periodic stack of amorphous Ga₂O₃ and InAlAs₂(001), with two interfaces", "formula": "Al24Ga68In24As40O114", "method": "A stack is periodic, with two abrupt interfaces on InAlAs₂(001), and has no native oxide, interlayer, hydrogen or fixed charge. Both of the channel's faces end in Al and In. The insulator has just enough extra anions to take the electrons of the faces' cut bonds. The channel is an unstrained, ordered cell of eight atoms, and not a random alloy. The insulator was melted and quenched between the faces by the learned potential PET-MAD, with every mass set to 25 u, under restraints that keep the channel whole, its back bonds free of anions, the anions apart and the film unpolarised. Then r²SCAN relaxed it for up to about eight steps at one k-point, with the channel's inner planes held, and lined up the two sides by the potentials at their atoms. The insulator's edges are medians over 6 cells of the glass alone, which PET-MAD quenched and r²SCAN relaxed. They are from PBE0 with 1/ε∞ of exact exchange, in one snapshot of PET-MAD's zero-point and 300 K vibrations. The channel's edges are HSE06's at r²SCAN's lattice, with the valence edge raised as spin–orbit coupling raises r²SCAN's. The code is our DFT code, but for the channel's lattice and spin–orbit shift and the glass's ε∞, which are VASP's.", "check_against_measurements": {"summary": "This method failed its check, against internal photoemission from one group on 12 channels and photoemission from seven groups on silicon. Between channels, a change in the insulator's conduction edge over the channel's valence edge was 0.68 eV off (root mean square), where 0.5 was allowed and predicting no change gives 0.70. A change of insulator was 0.69 eV off for electrons, against 0.64, and 0.87 for holes, against 0.92. Without silica, both were about twice as far off as predicting no change. Against internal photoemission, the conduction edges of insulators other than silica lay 0.5 eV too low on silicon, on average, and 0.5 eV too high on germanium. Barriers for holes were 0.7 eV too high on average, and Al₂O₃'s and HfO₂'s on silicon 0.9 to 2.3 eV too high. Nine of the alloy channels weren't compared, SiGe among them. The channel's gap, which the barrier for electrons subtracts, is unchecked, as are the density, the permittivity and the bonds.", "properties": {}}, "caveats": ["The potential feels no long-range field, and it sets where the ions near the interface end up, and so the interface's dipole. Melting eight pairs again in r²SCAN moved their mean barriers by up to 0.7 eV, and the standard errors leave that out.", "A stack has a gap if r²SCAN gives it over 0.3 eV at its one k-point. The others are averaged in, and the mean is unsound if they are the majority.", "By our own rule, a cell is partly crystallised if its cations' strongest Bragg peak is over half a perfect crystal's. Glassy ones have 0.15 to 0.4 of it, and some lie between.", "The hybrid's gaps of these glasses can miss those of real films by about 2 eV either way. Silica's is 9.9 eV against a measured 8.9 (Afanas'ev and Stesmans, 2000)."], "this_stack": {"electron_barrier_ev": -0.481, "hole_barrier_ev": 3.805, "r2scan_gap_at_one_k_point_ev": 0.851}, "mean_of_all_stacks": {"electron_barrier_ev": -0.553, "hole_barrier_ev": 3.878, "percent_with_a_gap": 100.0}, "partly_crystallised": false, "strongest_bragg_peak_of_the_cations": 0.217, "mean_atom_of_the_channel_faces": {"bonds_to_insulator_anions": 2.188, "bonds_to_insulator_cations": 0.375, "bonds_along_the_face": 0.0, "share_with_under_four_bonds": 0.062}, "largest_force_left_ev_angstrom": 0.085, "quench_ps": 14.1, "structure_from_learned_potential": {"lattice_angstrom": [[11.771, 0.0, 0.0], [0.0, 11.771, 0.0], [0.0, 0.0, 33.472]], "sites_fractional": [["Al", 0.9946, 0.9977, 0.4482], ["In", 0.1817, 0.2293, 0.4365], ["Al", 0.0475, 0.508, 0.4474], ["In", 0.2395, 0.7516, 0.4391], ["Al", 0.5191, 0.0249, 0.443], ["In", 0.7488, 0.2479, 0.4473], ["Al", 0.4998, 0.522, 0.4409], ["In", 0.7687, 0.7636, 0.4411], ["As", 0.1009, 0.3813, 0.389], ["As", 0.3761, 0.1346, 0.4016], ["As", 0.1098, 0.8837, 0.3973], ["As", 0.3867, 0.6381, 0.3951], ["As", 0.6128, 0.3788, 0.4007], ["As", 0.8832, 0.1292, 0.3977], ["As", 0.6117, 0.8768, 0.4], ["As", 0.8997, 0.6267, 0.3996], ["Al", 0.9895, 0.2457, 0.3506], ["In", 0.2532, 0.0022, 0.3535], ["Al", 0.9997, 0.7518, 0.3529], ["In", 0.2539, 0.5036, 0.3518], ["Al", 0.4997, 0.2538, 0.3549], ["In", 0.7503, 0.0032, 0.3544], ["Al", 0.5046, 0.7561, 0.3519], ["In", 0.7548, 0.5032, 0.356], ["As", 0.1142, 0.125, 0.3077], ["As", 0.3858, 0.375, 0.3077], ["As", 0.1142, 0.625, 0.3077], ["As", 0.3858, 0.875, 0.3077], ["As", 0.6142, 0.125, 0.3077], ["As", 0.8858, 0.375, 0.3077], ["As", 0.6142, 0.625, 0.3077], ["As", 0.8858, 0.875, 0.3077], ["Al", 0.0, 0.0, 0.2638], ["In", 0.25, 0.25, 0.2638], ["Al", 0.0, 0.5, 0.2638], ["In", 0.25, 0.75, 0.2638], ["Al", 0.5, 0.0, 0.2638], ["In", 0.75, 0.25, 0.2638], ["Al", 0.5, 0.5, 0.2638], ["In", 0.75, 0.75, 0.2638], ["As", 0.1142, 0.375, 0.2198], ["As", 0.3858, 0.125, 0.2198], ["As", 0.1142, 0.875, 0.2198], ["As", 0.3858, 0.625, 0.2198], ["As", 0.6142, 0.375, 0.2198], ["As", 0.8858, 0.125, 0.2198], ["As", 0.6142, 0.875, 0.2198], ["As", 0.8858, 0.625, 0.2198], ["Al", 0.0, 0.25, 0.1758], ["In", 0.25, 0.0, 0.1758], ["Al", 0.0, 0.75, 0.1758], ["In", 0.25, 0.5, 0.1758], ["Al", 0.5, 0.25, 0.1758], ["In", 0.75, 0.0, 0.1758], ["Al", 0.5, 0.75, 0.1758], ["In", 0.75, 0.5, 0.1758], ["As", 0.1142, 0.125, 0.1319], ["As", 0.3858, 0.375, 0.1319], ["As", 0.1142, 0.625, 0.1319], ["As", 0.3858, 0.875, 0.1319], ["As", 0.6142, 0.125, 0.1319], ["As", 0.8858, 0.375, 0.1319], ["As", 0.6142, 0.625, 0.1319], ["As", 0.8858, 0.875, 0.1319], ["Al", 0.0026, 0.998, 0.086], ["In", 0.259, 0.2395, 0.086], ["Al", 0.9987, 0.4987, 0.0862], ["In", 0.2543, 0.746, 0.0887], ["Al", 0.4957, 0.0047, 0.0893], ["In", 0.7559, 0.2495, 0.0857], ["Al", 0.513, 0.4869, 0.0914], ["In", 0.76, 0.7441, 0.0852], ["As", 0.1195, 0.3739, 0.0441], ["As", 0.4073, 0.1295, 0.0422], ["As", 0.1155, 0.8637, 0.0443], ["As", 0.4029, 0.6172, 0.0508], ["As", 0.5993, 0.3529, 0.0458], ["As", 0.8987, 0.1307, 0.0361], ["As", 0.6188, 0.8857, 0.0468], ["As", 0.889, 0.6121, 0.0368], ["Al", 0.0459, 0.2422, 0.992], ["In", 0.2559, 0.0037, 0.0096], ["Al", 0.0437, 0.7111, 0.9964], ["In", 0.2776, 0.4894, 0.0062], ["Al", 0.4944, 0.3346, 0.9513], ["In", 0.7402, 0.015, 0.9992], ["Al", 0.52, 0.7421, 0.0082], ["In", 0.6929, 0.5139, 0.0075], ["O", 0.3376, 0.3253, 0.7603], ["Ga", 0.5548, 0.1486, 0.5116], ["O", 0.5547, 0.4664, 0.9619], ["O", 0.1047, 0.5317, 0.6047], ["O", 0.7601, 0.0697, 0.7202], ["O", 0.0245, 0.2966, 0.6237], ["Ga", 0.9935, 0.346, 0.512], ["O", 0.7537, 0.1074, 0.6145], ["O", 0.7072, 0.0077, 0.9416], ["O", 0.6994, 0.0544, 0.8031], ["Ga", 0.1959, 0.9236, 0.5984], ["O", 0.0027, 0.7987, 0.9584], ["O", 0.3549, 0.4664, 0.6156], ["Ga", 0.8527, 0.1836, 0.7467], ["Ga", 0.5445, 0.8354, 0.6814], ["Ga", 0.6216, 0.1953, 0.6009], ["O", 0.4687, 0.3418, 0.8971], ["Ga", 0.3319, 0.9592, 0.5163], ["Ga", 0.6939, 0.8771, 0.7958], ["Ga", 0.0876, 0.1669, 0.7925], ["O", 0.4277, 0.7364, 0.9667], ["O", 0.7453, 0.5369, 0.5356], ["Ga", 0.8445, 0.6193, 0.7818], ["Ga", 0.081, 0.8363, 0.9153], ["O", 0.4969, 0.2992, 0.5974], ["Ga", 0.6484, 0.6048, 0.6668], ["Ga", 0.5695, 0.7843, 0.5867], ["O", 0.2652, 0.1944, 0.9047], ["Ga", 0.6144, 0.619, 0.5204], ["Ga", 0.7959, 0.1342, 0.6661], ["O", 0.7211, 0.3309, 0.5924], ["Ga", 0.9431, 0.3659, 0.8062], ["O", 0.5582, 0.6847, 0.7012], ["Ga", 0.0969, 0.7262, 0.8238], ["Ga", 0.018, 0.0518, 0.8645], ["Ga", 0.2408, 0.248, 0.954], ["O", 0.6057, 0.9177, 0.7518], ["Ga", 0.4123, 0.979, 0.6222], ["O", 0.5089, 0.0954, 0.8816], ["O", 0.0999, 0.9919, 0.9062], ["Ga", 0.7322, 0.3841, 0.6462], ["O", 0.7071, 0.7012, 0.7782], ["Ga", 0.0459, 0.6795, 0.6141], ["Ga", 0.9772, 0.4347, 0.6052], ["O", 0.9419, 0.6226, 0.7376], ["O", 0.0861, 0.1898, 0.8508], ["O", 0.8756, 0.4637, 0.6468], ["O", 0.8903, 0.2143, 0.802], ["Ga", 0.2881, 0.7006, 0.7663], ["Ga", 0.0416, 0.2823, 0.6789], ["O", 0.1467, 0.7773, 0.5874], ["O", 0.4866, 0.2681, 0.81], ["O", 0.3879, 0.2842, 0.6779], ["Ga", 0.7819, 0.7243, 0.6105], ["Ga", 0.7834, 0.1393, 0.8387], ["Ga", 0.2697, 0.2294, 0.5406], ["O", 0.5673, 0.4868, 0.766], ["O", 0.2098, 0.4195, 0.8678], ["O", 0.6214, 0.1214, 0.4622], ["Ga", 0.1999, 0.3944, 0.7454], ["O", 0.5393, 0.7449, 0.5372], ["O", 0.3875, 0.4949, 0.8321], ["O", 0.8464, 0.8741, 0.8107], ["O", 0.8286, 0.4574, 0.7845], ["Ga", 0.6336, 0.0871, 0.7546], ["O", 0.6758, 0.9025, 0.6702], ["O", 0.7399, 0.4966, 0.7047], ["O", 0.4176, 0.8955, 0.707], ["O", 0.4836, 0.8396, 0.6285], ["Ga", 0.9688, 0.9228, 0.7767], ["Ga", 0.7591, 0.3762, 0.5388], ["O", 0.2228, 0.7627, 0.9137], ["O", 0.9077, 0.6654, 0.5872], ["Ga", 0.1068, 0.1739, 0.6054], ["O", 0.8457, 0.2914, 0.4998], ["O", 0.0843, 0.3036, 0.942], ["O", 0.08, 0.2277, 0.5436], ["Ga", 0.6014, 0.7724, 0.8807], ["O", 0.2715, 0.9401, 0.647], ["Ga", 0.8884, 0.583, 0.6866], ["O", 0.6876, 0.2188, 0.8733], ["O", 0.8725, 0.982, 0.5419], ["Ga", 0.3619, 0.4478, 0.8843], ["O", 0.0081, 0.7258, 0.5187], ["Ga", 0.9107, 0.8606, 0.5095], ["O", 0.3383, 0.9489, 0.5727], ["Ga", 0.5174, 0.6074, 0.9424], ["O", 0.7964, 0.7376, 0.5035], ["O", 0.272, 0.3899, 0.5406], ["Ga", 0.0483, 0.7491, 0.7199], ["Ga", 0.8858, 0.612, 0.5219], ["O", 0.1262, 0.3805, 0.4787], ["Ga", 0.098, 0.3156, 0.8842], ["O", 0.1638, 0.1494, 0.9882], ["O", 0.3044, 0.9652, 0.9489], ["O", 0.1101, 0.9029, 0.7049], ["O", 0.8749, 0.9065, 0.456], ["Ga", 0.2436, 0.5029, 0.5794], ["Ga", 0.6322, 0.121, 0.9193], ["O", 0.2497, 0.6945, 0.8221], ["O", 0.7866, 0.6895, 0.6656], ["O", 0.1715, 0.5914, 0.4587], ["O", 0.0946, 0.0318, 0.583], ["Ga", 0.2626, 0.867, 0.6986], ["Ga", 0.7062, 0.4111, 0.7499], ["O", 0.8942, 0.2428, 0.6957], ["O", 0.0804, 0.325, 0.7799], ["O", 0.749, 0.7935, 0.893], ["Ga", 0.1583, 0.7371, 0.5305], ["O", 0.598, 0.5996, 0.467], ["O", 0.5053, 0.0961, 0.6367], ["Ga", 0.8586, 0.7884, 0.8578], ["O", 0.3505, 0.3432, 0.9722], ["Ga", 0.515, 0.46, 0.6002], ["Ga", 0.0346, 0.0323, 0.6936], ["Ga", 0.2517, 0.0424, 0.9039], ["Ga", 0.2284, 0.529, 0.8229], ["O", 0.1106, 0.1426, 0.6662], ["O", 0.4793, 0.8672, 0.8979], ["O", 0.5791, 0.8567, 0.8327], ["Ga", 0.2479, 0.4883, 0.494], ["O", 0.0589, 0.7912, 0.7769], ["O", 0.0718, 0.5668, 0.8214], ["O", 0.9013, 0.0082, 0.6662], ["O", 0.6251, 0.6633, 0.984], ["O", 0.5143, 0.5038, 0.5482], ["Ga", 0.8024, 0.9154, 0.6973], ["O", 0.4195, 0.2337, 0.5189], ["Ga", 0.753, 0.0011, 0.5731], ["O", 0.5009, 0.1421, 0.7332], ["O", 0.1591, 0.6198, 0.9839], ["Ga", 0.5731, 0.6475, 0.7562], ["O", 0.8699, 0.0538, 0.8711], ["O", 0.3018, 0.9691, 0.8581], ["Ga", 0.4414, 0.4129, 0.7891], ["O", 0.018, 0.7998, 0.8651], ["O", 0.6178, 0.0893, 0.5574], ["O", 0.9504, 0.5045, 0.4868], ["O", 0.4618, 0.0012, 0.4911], ["O", 0.7092, 0.2583, 0.7549], ["Ga", 0.3587, 0.3043, 0.6264], ["O", 0.2189, 0.7199, 0.7164], ["O", 0.6242, 0.3109, 0.5122], ["O", 0.8705, 0.6374, 0.8377], ["O", 0.3315, 0.5429, 0.9271], ["Ga", 0.3608, 0.8283, 0.9295], ["O", 0.0566, 0.1339, 0.4648], ["O", 0.3991, 0.4557, 0.4747], ["Ga", 0.0788, 0.0787, 0.5214], ["Ga", 0.4695, 0.9666, 0.8526], ["O", 0.4464, 0.7266, 0.7713], ["O", 0.5768, 0.2161, 0.9565], ["O", 0.2614, 0.8226, 0.5001], ["O", 0.016, 0.6802, 0.668], ["O", 0.0508, 0.9428, 0.4971], ["O", 0.2404, 0.0901, 0.5156], ["O", 0.4356, 0.0234, 0.7984], ["O", 0.9019, 0.8544, 0.7312], ["O", 0.2395, 0.125, 0.7816], ["O", 0.9917, 0.0825, 0.7489], ["O", 0.6347, 0.656, 0.6117], ["O", 0.076, 0.9987, 0.8138], ["O", 0.715, 0.8548, 0.5896], ["O", 0.1247, 0.394, 0.6993], ["Ga", 0.4488, 0.8914, 0.763], ["Ga", 0.533, 0.2396, 0.8606], ["Ga", 0.3917, 0.1758, 0.7745], ["O", 0.2852, 0.8759, 0.7692], ["O", 0.0476, 0.5826, 0.9111], ["Ga", 0.5118, 0.1965, 0.6808], ["Ga", 0.1894, 0.6123, 0.9288], ["O", 0.2606, 0.2148, 0.5973], ["O", 0.5955, 0.467, 0.6471], ["O", 0.9641, 0.39, 0.8611], ["O", 0.2382, 0.6012, 0.5365], ["Ga", 0.2465, 0.9827, 0.8062], ["O", 0.6664, 0.2446, 0.6667], ["Ga", 0.9777, 0.5472, 0.8657], ["O", 0.9239, 0.4202, 0.5559], ["O", 0.5455, 0.633, 0.8911], ["O", 0.2542, 0.53, 0.7673], ["Ga", 0.4802, 0.3791, 0.5163]]}, "structure_after_r2scan": {"lattice_angstrom": [[11.771, 0.0, 0.0], [0.0, 11.771, 0.0], [0.0, 0.0, 33.472]], "sites_fractional": [["Al", 0.9907, 0.9784, 0.448], ["In", 0.183, 0.2096, 0.4388], ["Al", 0.035, 0.5203, 0.4366], ["In", 0.243, 0.7415, 0.4374], ["Al", 0.5151, 0.019, 0.4406], ["In", 0.7473, 0.2372, 0.4449], ["Al", 0.5054, 0.5208, 0.4397], ["In", 0.7542, 0.7472, 0.4407], ["As", 0.1051, 0.3684, 0.3918], ["As", 0.3733, 0.131, 0.4007], ["As", 0.1114, 0.8753, 0.3972], ["As", 0.3885, 0.6319, 0.3938], ["As", 0.6134, 0.373, 0.4005], ["As", 0.883, 0.1204, 0.3973], ["As", 0.6093, 0.8711, 0.3992], ["As", 0.8928, 0.6276, 0.396], ["Al", 0.9884, 0.2432, 0.3508], ["In", 0.2511, 0.9995, 0.353], ["Al", 0.0003, 0.7519, 0.3514], ["In", 0.25, 0.4972, 0.3522], ["Al", 0.4973, 0.2514, 0.3541], ["In", 0.7468, 0.9988, 0.3538], ["Al", 0.5024, 0.7542, 0.351], ["In", 0.7502, 0.4964, 0.3543], ["As", 0.1142, 0.125, 0.3077], ["As", 0.3858, 0.375, 0.3077], ["As", 0.1142, 0.625, 0.3077], ["As", 0.3858, 0.875, 0.3077], ["As", 0.6142, 0.125, 0.3077], ["As", 0.8858, 0.375, 0.3077], ["As", 0.6142, 0.625, 0.3077], ["As", 0.8858, 0.875, 0.3077], ["Al", 0.0, 0.0, 0.2638], ["In", 0.25, 0.25, 0.2638], ["Al", 0.0, 0.5, 0.2638], ["In", 0.25, 0.75, 0.2638], ["Al", 0.5, 0.0, 0.2638], ["In", 0.75, 0.25, 0.2638], ["Al", 0.5, 0.5, 0.2638], ["In", 0.75, 0.75, 0.2638], ["As", 0.1142, 0.375, 0.2198], ["As", 0.3858, 0.125, 0.2198], ["As", 0.1142, 0.875, 0.2198], ["As", 0.3858, 0.625, 0.2198], ["As", 0.6142, 0.375, 0.2198], ["As", 0.8858, 0.125, 0.2198], ["As", 0.6142, 0.875, 0.2198], ["As", 0.8858, 0.625, 0.2198], ["Al", 0.0, 0.25, 0.1758], ["In", 0.25, 0.0, 0.1758], ["Al", 0.0, 0.75, 0.1758], ["In", 0.25, 0.5, 0.1758], ["Al", 0.5, 0.25, 0.1758], ["In", 0.75, 0.0, 0.1758], ["Al", 0.5, 0.75, 0.1758], ["In", 0.75, 0.5, 0.1758], ["As", 0.1142, 0.125, 0.1319], ["As", 0.3858, 0.375, 0.1319], ["As", 0.1142, 0.625, 0.1319], ["As", 0.3858, 0.875, 0.1319], ["As", 0.6142, 0.125, 0.1319], ["As", 0.8858, 0.375, 0.1319], ["As", 0.6142, 0.625, 0.1319], ["As", 0.8858, 0.875, 0.1319], ["Al", 0.0016, 0.9989, 0.0854], ["In", 0.2583, 0.2408, 0.0866], ["Al", 0.9952, 0.5016, 0.0859], ["In", 0.2507, 0.7502, 0.0888], ["Al", 0.494, 0.0067, 0.0885], ["In", 0.7506, 0.2539, 0.0856], ["Al", 0.5109, 0.4887, 0.0901], ["In", 0.7574, 0.7458, 0.0854], ["As", 0.1136, 0.3715, 0.0438], ["As", 0.4081, 0.1369, 0.041], ["As", 0.1147, 0.866, 0.0419], ["As", 0.3991, 0.622, 0.0496], ["As", 0.5942, 0.3531, 0.0433], ["As", 0.8949, 0.1328, 0.035], ["As", 0.616, 0.8859, 0.0451], ["As", 0.8845, 0.6155, 0.0358], ["Al", 0.0389, 0.2424, 0.9909], ["In", 0.2546, 0.0111, 0.0091], ["Al", 0.0379, 0.7154, 0.9952], ["In", 0.267, 0.4934, 0.0081], ["Al", 0.4846, 0.3402, 0.9478], ["In", 0.7376, 0.0151, 0.9978], ["Al", 0.5156, 0.7448, 0.006], ["In", 0.6874, 0.5171, 0.005], ["O", 0.3302, 0.3242, 0.7556], ["Ga", 0.5432, 0.1455, 0.5081], ["O", 0.5484, 0.4697, 0.9579], ["O", 0.1153, 0.5361, 0.6069], ["O", 0.7531, 0.0668, 0.717], ["O", 0.0168, 0.301, 0.6197], ["Ga", 0.9919, 0.3375, 0.5101], ["O", 0.7494, 0.0996, 0.6106], ["O", 0.708, 0.0172, 0.9392], ["O", 0.6911, 0.0551, 0.7991], ["Ga", 0.1913, 0.9235, 0.5962], ["O", 0.9932, 0.7986, 0.956], ["O", 0.3619, 0.4722, 0.6141], ["Ga", 0.8442, 0.1843, 0.7423], ["Ga", 0.5376, 0.8301, 0.6789], ["Ga", 0.6161, 0.1884, 0.5979], ["O", 0.4599, 0.3454, 0.8931], ["Ga", 0.3227, 0.9609, 0.5135], ["Ga", 0.685, 0.8814, 0.7942], ["Ga", 0.0798, 0.1665, 0.7885], ["O", 0.4226, 0.7432, 0.9641], ["O", 0.7535, 0.518, 0.5313], ["Ga", 0.8369, 0.6174, 0.7805], ["Ga", 0.0716, 0.8379, 0.9133], ["O", 0.4963, 0.2991, 0.5928], ["Ga", 0.6503, 0.5997, 0.6659], ["Ga", 0.5699, 0.7758, 0.5844], ["O", 0.2426, 0.2034, 0.9017], ["Ga", 0.6344, 0.6194, 0.5171], ["Ga", 0.7882, 0.1258, 0.6624], ["O", 0.7245, 0.3206, 0.588], ["Ga", 0.9377, 0.3642, 0.8046], ["O", 0.5534, 0.68, 0.6982], ["Ga", 0.0862, 0.7231, 0.8223], ["Ga", 0.0095, 0.0516, 0.8611], ["Ga", 0.231, 0.2555, 0.9529], ["O", 0.599, 0.9157, 0.7489], ["Ga", 0.4097, 0.9725, 0.6185], ["O", 0.501, 0.0985, 0.8785], ["O", 0.0907, 0.9938, 0.9029], ["Ga", 0.7355, 0.3754, 0.6404], ["O", 0.6995, 0.6977, 0.7754], ["Ga", 0.049, 0.6808, 0.6143], ["Ga", 0.9824, 0.445, 0.6033], ["O", 0.9371, 0.6227, 0.7369], ["O", 0.0753, 0.1897, 0.8465], ["O", 0.8718, 0.4651, 0.644], ["O", 0.8797, 0.2155, 0.7979], ["Ga", 0.2807, 0.6988, 0.7647], ["Ga", 0.0325, 0.2801, 0.6744], ["O", 0.1417, 0.7783, 0.5844], ["O", 0.478, 0.267, 0.8066], ["O", 0.3781, 0.2779, 0.6707], ["Ga", 0.7834, 0.7238, 0.6101], ["Ga", 0.7744, 0.141, 0.835], ["Ga", 0.2552, 0.2417, 0.5312], ["O", 0.5591, 0.4836, 0.7619], ["O", 0.205, 0.4184, 0.8641], ["O", 0.6175, 0.1148, 0.4598], ["Ga", 0.1908, 0.3937, 0.7419], ["O", 0.5474, 0.7385, 0.5342], ["O", 0.38, 0.4954, 0.8272], ["O", 0.8376, 0.8707, 0.8067], ["O", 0.8224, 0.4556, 0.7832], ["Ga", 0.6245, 0.0843, 0.7504], ["O", 0.6676, 0.9009, 0.6684], ["O", 0.7391, 0.5045, 0.7051], ["O", 0.4121, 0.8914, 0.705], ["O", 0.4804, 0.8329, 0.6253], ["Ga", 0.9609, 0.9207, 0.7745], ["Ga", 0.7398, 0.3617, 0.5338], ["O", 0.2165, 0.7719, 0.9124], ["O", 0.9109, 0.6643, 0.5889], ["Ga", 0.0963, 0.1773, 0.5993], ["O", 0.8408, 0.2845, 0.5001], ["O", 0.0747, 0.3083, 0.9408], ["O", 0.0507, 0.2138, 0.5432], ["Ga", 0.5871, 0.774, 0.8765], ["O", 0.2697, 0.9343, 0.6442], ["Ga", 0.885, 0.5828, 0.686], ["O", 0.6801, 0.2206, 0.8694], ["O", 0.8633, 0.9688, 0.5374], ["Ga", 0.3571, 0.4547, 0.8802], ["O", 0.0036, 0.707, 0.5148], ["Ga", 0.9034, 0.8412, 0.508], ["O", 0.3322, 0.9494, 0.5698], ["Ga", 0.5084, 0.6108, 0.9399], ["O", 0.7915, 0.7133, 0.5028], ["O", 0.2999, 0.4013, 0.5411], ["Ga", 0.0437, 0.7489, 0.7188], ["Ga", 0.899, 0.5815, 0.5191], ["O", 0.1628, 0.3335, 0.4897], ["Ga", 0.1001, 0.3087, 0.8827], ["O", 0.1582, 0.1518, 0.9856], ["O", 0.3012, 0.9775, 0.946], ["O", 0.1067, 0.9037, 0.7023], ["O", 0.8719, 0.8859, 0.4546], ["Ga", 0.2505, 0.5129, 0.5779], ["Ga", 0.6241, 0.1236, 0.917], ["O", 0.2392, 0.6901, 0.8199], ["O", 0.7849, 0.6925, 0.6653], ["O", 0.1675, 0.5766, 0.4546], ["O", 0.0879, 0.0282, 0.5812], ["Ga", 0.2576, 0.8649, 0.6959], ["Ga", 0.701, 0.4121, 0.7481], ["O", 0.8839, 0.2398, 0.6902], ["O", 0.0728, 0.3243, 0.7767], ["O", 0.7341, 0.804, 0.887], ["Ga", 0.1513, 0.738, 0.5276], ["O", 0.6091, 0.6019, 0.463], ["O", 0.4999, 0.0917, 0.6325], ["Ga", 0.8507, 0.7894, 0.8554], ["O", 0.3413, 0.3519, 0.9684], ["Ga", 0.5188, 0.4614, 0.5981], ["Ga", 0.028, 0.0309, 0.6904], ["Ga", 0.2405, 0.0489, 0.9018], ["Ga", 0.218, 0.5256, 0.8196], ["O", 0.0998, 0.141, 0.6614], ["O", 0.4675, 0.87, 0.8938], ["O", 0.5637, 0.8579, 0.828], ["Ga", 0.2477, 0.4821, 0.4914], ["O", 0.0547, 0.7919, 0.7752], ["O", 0.061, 0.5639, 0.8173], ["O", 0.8946, 0.0012, 0.6635], ["O", 0.6183, 0.6658, 0.9807], ["O", 0.5288, 0.5015, 0.5462], ["Ga", 0.7959, 0.9088, 0.6948], ["O", 0.4086, 0.2307, 0.5133], ["Ga", 0.7458, 0.9954, 0.569], ["O", 0.4934, 0.1426, 0.7288], ["O", 0.1523, 0.6217, 0.9813], ["Ga", 0.5666, 0.6442, 0.7534], ["O", 0.861, 0.0498, 0.8651], ["O", 0.2922, 0.9817, 0.8547], ["Ga", 0.4333, 0.4105, 0.7854], ["O", 0.0094, 0.8059, 0.862], ["O", 0.6121, 0.0858, 0.5535], ["O", 0.96, 0.4776, 0.4785], ["O", 0.4544, 0.999, 0.4887], ["O", 0.7016, 0.2591, 0.7492], ["Ga", 0.3537, 0.3056, 0.6191], ["O", 0.2132, 0.7198, 0.7146], ["O", 0.6104, 0.3042, 0.5089], ["O", 0.8647, 0.6378, 0.8361], ["O", 0.3294, 0.5532, 0.9213], ["Ga", 0.3537, 0.8377, 0.9286], ["O", 0.047, 0.116, 0.4638], ["O", 0.4022, 0.4605, 0.4732], ["Ga", 0.0671, 0.066, 0.5204], ["Ga", 0.4585, 0.9717, 0.8497], ["O", 0.4391, 0.7225, 0.7679], ["O", 0.5633, 0.2194, 0.9522], ["O", 0.2586, 0.82, 0.498], ["O", 0.0136, 0.68, 0.6678], ["O", 0.0468, 0.9241, 0.4978], ["O", 0.228, 0.0893, 0.5123], ["O", 0.4306, 0.0257, 0.7944], ["O", 0.8999, 0.8542, 0.7283], ["O", 0.2313, 0.1234, 0.7771], ["O", 0.985, 0.0858, 0.7449], ["O", 0.6375, 0.6506, 0.6103], ["O", 0.0674, 0.9995, 0.8099], ["O", 0.7128, 0.85, 0.5879], ["O", 0.1117, 0.3913, 0.6967], ["Ga", 0.4431, 0.8881, 0.7616], ["Ga", 0.5254, 0.2427, 0.8578], ["Ga", 0.384, 0.1746, 0.7708], ["O", 0.2808, 0.8736, 0.7684], ["O", 0.0504, 0.5961, 0.9047], ["Ga", 0.5032, 0.1944, 0.6761], ["Ga", 0.188, 0.6197, 0.9271], ["O", 0.2466, 0.2272, 0.5896], ["O", 0.6028, 0.4609, 0.6446], ["O", 0.9615, 0.3876, 0.8591], ["O", 0.2288, 0.6003, 0.5329], ["Ga", 0.2352, 0.983, 0.8032], ["O", 0.6594, 0.2383, 0.6606], ["Ga", 0.9728, 0.5438, 0.8634], ["O", 0.96, 0.4476, 0.5505], ["O", 0.5392, 0.6337, 0.8882], ["O", 0.2432, 0.5288, 0.7639], ["Ga", 0.4669, 0.3792, 0.5175]]}, "definitions": "The barrier for holes is the channel's valence edge less the insulator's, and that for electrons is the insulator's conduction edge less the channel's. By our own rule, the glass's valence edge passes over one filled level for every 20 anions, which in oxides usually puts it 0.2 to 0.7 eV under the highest, and with nitrogen can put it further. Its conduction edge passes over up to as many empty levels that are spread over fewer than ten atoms.", "run_times": ["r²SCAN and HSE06 on the channel's crystal in our DFT code (8 atoms): 322 s on 16 vCPUs (Intel Xeon).", "melt, quench and vibrations of the glass with PET-MAD, 6 runs (125 atoms): 2,142 to 2,286 s each on 4 vCPUs (AMD EPYC).", "r²SCAN relaxation of the glass in our DFT code, 6 runs (125 atoms): 135 to 645 s each on 16 vCPUs (AMD EPYC, Intel Xeon).", "levels of the glass in our DFT code, once with HSE06 and twice with dielectric-dependent PBE0, 6 runs (125 atoms): 434 to 827 s each on 16 vCPUs (AMD EPYC).", "melt and quench of the insulator on the channel with PET-MAD, 10 runs (270 atoms): 627 to 1,713 s each on 16 vCPUs (AMD EPYC, Intel Xeon).", "r²SCAN relaxation of the stack in our DFT code, 10 runs (270 atoms): 322 to 541 s each on 16 vCPUs (AMD EPYC, Intel Xeon)."]}